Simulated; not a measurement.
{"formula": "Zr2MnNi9", "space_group": "P4/mmm", "property": "relaxed structure and formation energy", "method": {"name": "r²SCAN", "program": "dft", "known_error": "On magnetic metals in our tests, it missed measured formation enthalpies by 0.08 eV per atom and volumes by 2% on average. Its competing phases and elements may have used any of our builds. Put on one zero, their energies agreed within 0.13 meV per atom in nine of ten, but about one magnetic run in fifty ended in another state."}, "notes": ["A learned potential took the relaxation's first steps, and DFT finished it. No distortion of lower symmetry was looked for, except any that an order of spins or orbitals brings, so the crystal may be unstable against one.", "The hull is built from a list of measured and predicted phases of these elements, in the same method. Most of those were relaxed by a learned potential and then loosely by DFT, which in a few left the potential's cell as it was.", "In our tests the cohesive energies of 22 transition metals missed by 0.4 eV per atom on average, and a compound carries its elements' errors in proportion.", "The states at the Fermi level are averaged over about 0.1 eV.", "A label such as Ni1 counts that element's sites, in the structure's order.", "Our list of phases has no other structure of this formula, so none was compared.", "r²SCAN can give a metal moments that are too large, or that the real one lacks, and can choose the wrong order."], "caution": "Some of these results are doubtful; see the notes after them.", "structure": {"cell": {"a": 3.678, "c": 10.926}, "sites": [["Zr", "2g", 0, 0, 0.3267], ["Mn", "1a", 0, 0, 0], ["Ni", "1c", 0.5, 0.5, 0], ["Ni", "2e", 0, 0.5, 0.5], ["Ni", "2h", 0.5, 0.5, 0.3301], ["Ni", "4i", 0, 0.5, 0.1564]], "relaxed_in": "r²SCAN", "before_relaxation": {"source": "a calculated one from the Alexandria database", "space_group": "P4/mmm", "cell": {"a": 3.714, "c": 11.007}, "sites": [["Zr", "2g", 0, 0, 0.3259], ["Mn", "1a", 0, 0, 0], ["Ni", "1c", 0.5, 0.5, 0], ["Ni", "2e", 0, 0.5, 0.5], ["Ni", "2h", 0.5, 0.5, 0.3296], ["Ni", "4i", 0, 0.5, 0.1558]]}}, "values": {"formation_energy_eV_per_atom": -0.319, "energy_above_hull_meV_per_atom": 43, "cohesive_energy_eV_per_atom": 5.03, "band_gap_eV": 0.0, "states_at_fermi_level_per_eV_per_atom": 0.4, "unenhanced_sommerfeld_coefficient_mJ_per_K2_per_mol_of_atoms": 0.95, "density_g_per_cm3": 8.6, "volume_Å3_per_atom": 12.31, "magnetic_order": "ferromagnetic", "kind_of_order_is_decided_in_this_method": false, "net_moment_μB_per_formula_unit": 5.59, "dimensions_of_bonding": 3, "is_polar": false, "nearest_neighbours_Å": {"Mn–Ni": 2.51, "Ni–Ni": 2.51, "Zr–Ni": 2.6}, "neighbours": {"Zr": "12 Ni (4 at 2.60, 4 at 2.62 and 4 at 2.64 Å) [cuboctahedron]", "Mn": "12 Ni (8 at 2.51 and 4 at 2.60 Å) [cuboctahedron]", "Ni1": "8 Ni at 2.51 Å and 4 Mn at 2.60 Å [cuboctahedron]", "Ni2": "8 Ni (4 at 2.60 and 4 at 2.61 Å) and 4 Zr at 2.64 Å [cuboctahedron]", "Ni3": "4 Zr at 2.60 Å and 8 Ni (4 at 2.61 and 4 at 2.64 Å) [cuboctahedron]", "Ni4": "2 Mn at 2.51 Å, 8 Ni (2 at 2.51, 4 at 2.60 and 2 at 2.64 Å) and 2 Zr at 2.62 Å [cuboctahedron]"}, "shortest_distances_of_other_pairs_Å": {"Zr–Mn": 3.57, "Zr–Zr": 3.68, "Mn–Mn": 3.68}, "lowest_mixture_of_other_formulas": [{"formula": "ZrNi3", "space_group": "P6_3/mmc", "share_of_atoms": 0.667, "formation_energy_eV_per_atom": -0.441, "structure_is_from": "the Materials Project"}, {"formula": "MnNi3", "space_group": "Pm-3m", "share_of_atoms": 0.333, "formation_energy_eV_per_atom": -0.203, "structure_is_from": "the Materials Project"}], "energy_above_that_mixture_meV_per_atom": 43}, "notes_on_the_results": {"notes": ["The formation energy is relative to ω-Zr (lower in r²SCAN than its usual form), antiferromagnetic δ-Mn (lower in r²SCAN than its usual form) and ferromagnetic fcc Ni.", "The magnetic order is undecided, since the lowest states are too close to rank with confidence."]}, "run_times": {"relaxation_and_ground_state": ["The learned potential PET-OMat, first guess at the structure, which DFT may not use (12 atoms): 13 s on 4 vCPUs (AMD EPYC).", "r²SCAN single point, 4 runs (12 atoms, spin-polarised): from 12 s to 25 s (both of those: 288 k-points, light settings) on 4 vCPUs (AMD EPYC), summing to 71 s.", "r²SCAN single point, 9 runs (spin-polarised): from 16 s (12 atoms, 784 k-points) to 77 s (48 atoms, 96 k-points, light settings) on 16 vCPUs, summing to 4.7 min.", "r²SCAN relaxation (12 atoms, 256 k-points, spin-polarised, 4 steps): 17 s on 16 vCPUs (Intel Xeon).", "r²SCAN single point with band energies (12 atoms, 784 k-points, bands at 149 k-points, spin-polarised): 26 s on 16 vCPUs (AMD EPYC).", "Together these used 93 vCPU-minutes."]}}